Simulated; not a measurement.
{"formula": "C10H9Cl4N3Pt", "space_group": "P2_1/m", "property": "Bader charges", "method": {"name": "r²SCAN+rVV10, with Bader's analysis of the density", "program": "our DFT code", "known_error": "In our tests on over 100 crystals, our DFT code's and VASP's mean charges of an element differed by 0.01 e in the median, and by about 0.3 e at most, in perchlorates, where our DFT code's match a calculation with all the electrons."}, "notes": ["Sites are numbered by element in the order of the structure's list, and are given only where an element's atoms differ by 0.05 e or more.", "A Bader charge is not an oxidation state: in a salt it's usually smaller, and in an alloy it also counts how the atoms share the space.", "Our own script averages the atoms' charges, and gives any maximum of the density on a bond between two like atoms of a non-metal or metalloid to those atoms.", "The values leave out spin–orbit coupling."], "caution": "The crystal's structure or ground state is in some doubt; see the notes after the results.", "structure": {"cell": {"a": 6.574, "b": 13.95, "c": 7.612, "beta": 114.47}, "sites": [["Pt", "2e", 0.0195, 0.25, 0.3183], ["C", "4f", 0.1766, 0.1617, 0.0424], ["C", "4f", 0.2296, 0.0639, 0.3068], ["C", "4f", 0.2292, 0.0852, 0.9503], ["C", "4f", 0.2834, 0.5023, 0.0412], ["C", "4f", 0.292, 0.5125, 0.2263], ["N", "2e", 0.1373, 0.25, 0.9551], ["N", "4f", 0.1648, 0.1484, 0.2131], ["H", "2e", 0.1468, 0.25, 0.825], ["H", "4f", 0.2209, 0.0593, 0.4452], ["H", "4f", 0.2274, 0.0971, 0.809], ["H", "4f", 0.3201, 0.5625, 0.9693], ["H", "4f", 0.3378, 0.5798, 0.3039], ["Cl", "2e", 0.3377, 0.25, 0.6078], ["Cl", "2e", 0.7007, 0.25, 0.0287], ["Cl", "4f", 0.1492, 0.6341, 0.5667]], "relaxed_in": "r²SCAN+rVV10", "starting_structure": "a measured one from the Crystallography Open Database"}, "values": {"mean_charges_e": {"Pt": 1.19, "C": 0.3, "N": -1.27, "H": 0.16, "Cl": -0.45}, "charges_of_unlike_sites_e": {"C1": 1.02, "C2": 0.47, "C3": 0.02, "C4": -0.01, "C5": 0.01, "N1": -1.31, "N2": -1.26, "H1": 0.48, "H2": 0.13, "H3": 0.11, "H4": 0.12, "H5": 0.11}, "mean_basin_volumes_Å3": {"Pt": 13.6, "C": 9.8, "N": 12.0, "H": 5.4, "Cl": 29.9}}, "ground_state": {"method": "r²SCAN+rVV10", "program": "our DFT code", "energy_above_hull_meV_per_atom": 223, "magnetic_order": "none"}, "notes_on_the_results": {"notes": ["The remaining notes are on the crystal's structure and ground state.", "In our tests on crystals of molecules, so narrow a gap in r²SCAN+rVV10 was typically 25 to 40% narrower than HSE06's."]}, "run_times": {"this_property": ["Our DFT code, r²SCAN+rVV10 single point with Bader charges (54 atoms, 60 k-points): 34 s on 16 vCPUs (AMD EPYC)."]}}